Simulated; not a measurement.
{"formula": "Ba6BiS2I3", "space_group": "C2/m", "property": "electric field gradients and quadrupole couplings", "method": {"name": "r²SCAN+rVV10", "program": "dft", "known_error": "In our tests on 74 crystals, 83 quadrupole couplings of various elements lay typically 10% from the measured ones, and within 25% four times in five, though small ones can be far off."}, "notes": ["The gradients are for atoms at rest. Vzz is the tensor's principal value of largest size. A coupling is the size of eQVzz/h, for the isotope's tabulated quadrupole moment Q (Stone, IAEA, INDC(NDS)-0833, 2021, and for Bi arXiv:2503.19488). A site's number counts its element's sites in the structure's order. The gradients are calculated with harder PAW data than usual, which can change the gradients at elements other than Bi by about a tenth.", "Spin–orbit coupling is left out, which can move the gradients at and beside Bi and I. In our tests it moved some heavy elements' by next to nothing, and Bi's in Bi₂Se₃ by over half.", "At Ba1, Ba2, S, I1 and I2, a coarser mesh of k-points may change the gradient by up to a quarter, or by 0.04 × 10²¹ V/m² where it is small."], "caution": "Some of these results are doubtful; see the notes after them.", "values": {"sites": {"Ba1": {"Vzz_1e21_V_per_m2": -3.0, "asymmetry": 0.46, "isotope": "137Ba", "quadrupole_coupling_size_MHz": 17.1, "highest_NQR_line_MHz": 8.84}, "Ba2": {"Vzz_1e21_V_per_m2": -2.86, "asymmetry": 0.45, "isotope": "137Ba", "quadrupole_coupling_size_MHz": 16.3, "highest_NQR_line_MHz": 8.43}, "Bi": {"Vzz_1e21_V_per_m2": 7.43, "asymmetry": 0.05, "Vzz_axis": "at 62° to its shortest bond (to Ba)", "isotope": "209Bi", "quadrupole_coupling_size_MHz": 75.8, "highest_NQR_line_MHz": 12.6}, "S": {"Vzz_1e21_V_per_m2": 0.92, "asymmetry": 0.14, "isotope": "33S", "quadrupole_coupling_size_MHz": 1.54, "highest_NQR_line_MHz": 0.773}, "I1": {"Vzz_1e21_V_per_m2": -4.26, "asymmetry": 0.73, "isotope": "127I", "quadrupole_coupling_size_MHz": 70.9, "highest_NQR_line_MHz": 19.6}, "I2": {"Vzz_1e21_V_per_m2": -1.98, "asymmetry": 0.91, "isotope": "127I", "quadrupole_coupling_size_MHz": 32.9, "highest_NQR_line_MHz": 8.84}}}, "structure": {"cell": {"a": 8.203, "b": 14.218, "c": 8.565, "beta": 108.72}, "sites": [["Ba", "4i", 0.2818, 0, 0.788], ["Ba", "8j", 0.2483, 0.1758, 0.2165], ["Bi", "2a", 0, 0, 0], ["S", "4g", 0, 0.3324, 0], ["I", "2d", 0, 0.5, 0.5], ["I", "4h", 0, 0.1591, 0.5]], "relaxed_in": "r²SCAN+rVV10", "starting_structure": "a calculated one from the Alexandria database"}, "ground_state": {"method": "r²SCAN+rVV10", "program": "dft", "energy_above_hull_meV_per_atom": 8, "magnetic_order": "none"}, "notes_on_the_results": {"notes": ["By Löwdin's projections, Bi's p orbital along the axis of Vzz holds 1.31 electrons, and the two across it 1.30 each on average. These counts move charge from anions to cations, so they compare only between sites with like neighbours, and to about 0.03 electron. In our tests an imbalance of under 0.2 electron followed the gradient poorly.", "Where the asymmetry is near 1, Vzz's sign and axis say little."]}, "run_times": {"this_property": ["r²SCAN+rVV10 single point with electric field gradients, 2 runs (12 atoms, 800 eV cutoff): 28 s (192 k-points) and 2.4 min (448 k-points) on 16 vCPUs.", "r²SCAN+rVV10 single point (12 atoms, 192 k-points): 27 s on 16 vCPUs (Intel Xeon).", "Together these used 52 vCPU-minutes."]}}